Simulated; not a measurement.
{"formula": "Pr3TiSb5", "space_group": "P6_3/mcm", "property": "surface energy and work function", "of": {"face": "(1 0 -1 0)", "termination": "Pr, with Sb at 0.40 Å beneath it as cut"}, "method": {"name": "r²SCAN+rVV10 on a slab", "program": "our DFT code", "known_error": "In our r²SCAN tests, work functions were 0.2 eV too low on average and up to 0.7 (37 faces of 16 crystals), and five elements' mean surface energies within 21% of measurement; compounds' are untested."}, "notes": ["The surface stress is rough: in our test on one face of a metal, it went from 0.8 to 1.9 N/m with the mesh and the thickness.", "The cut breaks 20.3 Pr–Sb (3.35 to 3.48 Å) and 6.8 Pr–Pr (3.84 Å) bonds per nm², for the two new faces together.", "The slab is bare and stoichiometric. A learned potential (PET-OMat) chose its cut and starting positions, from which r²SCAN+rVV10 relaxed it. A reconstruction may have been missed, and no other thickness was tried.", "The values leave out spin–orbit coupling.", "The remaining notes are on the crystal's structure and ground state.", "Pr is calculated as trivalent, with its 4f electrons held in the core, so their moment and levels are left out. Its PAW file is pslibrary's, regenerated with an added f projector that was set by agreement with VASP.", "The ground state's values with spin–orbit coupling are our DFT code's without it, plus the changes that VASP finds in r²SCAN, since our DFT code can't add it with our PAW files that hold 4f electrons in the core."], "structure": {"cell": {"a": 9.49, "c": 6.231}, "sites": [["Pr", "6g", 0.3817, 0, 0.25], ["Ti", "2b", 0, 0, 0], ["Sb", "4d", "1/3", "2/3", 0], ["Sb", "6g", 0.7488, 0, 0.25]], "relaxed_in": "r²SCAN+rVV10", "starting_structure": "a measured one from the Crystallography Open Database", "slab": {"atoms": 36, "thickness_A": 16.4, "surface_cell": {"a": 6.23, "b": 9.49, "gamma": 90.0}}}, "values": {"surface_energy_J_per_m2": 0.74, "work_function_eV": 3.53, "tensile_surface_stress_averaged_over_directions_N_per_m": 0.5, "outer_atoms_move_out_from_slab_middle_A": {"Pr": -0.3}}, "ground_state": {"method": "r²SCAN+rVV10", "program": "our DFT code", "energy_above_hull_meV_per_atom": 25, "magnetic_order_without_4f_moments": "none"}, "run_times": {"this_property": ["The learned potential PET-OMat, first guess at the structure, which DFT may not use (18 atoms): 10 s on 4 vCPUs (AMD EPYC).", "The learned potential PET-OMat, screening and relaxations of candidate slabs, 4 runs: from 73 s (at most 112 atoms, 1 face) to 3.9 min (at most 112 atoms, 11 faces) on 16 vCPUs, summing to 8.7 min.", "Our DFT code, r²SCAN+rVV10 relaxation in a fixed cell, 6 runs (cell with vacuum): from 76 s (36 atoms, 24 k-points, 4 steps) to 17 min (108 atoms, 12 k-points, 7 steps) on 16 vCPUs, summing to 39 min.", "Our DFT code, r²SCAN+rVV10 single point, 12 runs: from 23 s (18 atoms, 396 k-points) to 7.0 min (108 atoms, 18 k-points, cell with vacuum) on 16 vCPUs, summing to 34 min.", "Together these used 22 vCPU-hours.", "These runs were for 6 cuts of its faces together."]}}